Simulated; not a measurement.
{"formula": "Ti5CuSb2", "space_group": "I4/mcm", "property": "magnetic moments under pressure", "method": {"name": "r²SCAN, from cells of slightly less and more volume with the shape and atoms relaxed, at 0 K", "program": "dft", "known_error": "In our tests of r²SCAN on three strongly magnetic metals, the net moment's fall with pressure was within 12% of the measured one in two of them, but three times too small in YFe₂, and in 29 crystals whose d ln m/d ln V was 1 or more, another meta-GGA found no magnetic order in half, and typically differed by a factor of two in the rest."}, "notes": ["The values leave out spin–orbit coupling."], "caution": "The crystal's structure or ground state is in some doubt; see the notes after the results.", "structure": {"cell": {"a": 10.418, "c": 5.123}, "sites": [["Ti", "4b", 0, 0.5, 0.25], ["Ti", "16k", 0.0735, 0.2135, 0], ["Cu", "4a", 0, 0, 0.25], ["Sb", "8h", 0.1641, 0.6641, 0]], "relaxed_in": "r²SCAN", "starting_structure": "a calculated one from the Materials Project"}, "values": {"log_moment_slope_with_log_volume": 6.73, "hydrostatic_bulk_modulus_GPa": 121}, "ground_state": {"method": "r²SCAN", "program": "dft", "energy_above_hull_meV_per_atom": 17, "magnetic_order": "antiferromagnetic"}, "notes_on_the_results": {"notes": ["With 2% less and more volume (steps of 0.02 in ln V), and the shape and atoms relaxed, in the same magnetic order, the pressure changes by +2.53 and −2.30 GPa, which is a bulk modulus of 121 GPa. Each 1% of volume changes a by 0.29% and c by 0.41%.", "The integral of the spin density's size, which is 0.30 μB per atom, changes by −12.84% when squeezed and by +14.09% when stretched, so d ln m/d ln V is 6.73.", "The remaining notes are on the crystal's structure and ground state.", "DFT often gives a metal weak moments that the real one lacks, so this one's may not be real."]}, "run_times": {"this_property": ["r²SCAN relaxation in a fixed cell, 7 runs (32 atoms, 160 k-points, spin-polarised): from 85 s (1 step) to 3.3 min (4 steps) on 16 vCPUs (AMD EPYC), summing to 15 min."]}}